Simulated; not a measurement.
{"formula": "BiCr3(BO3)4", "space_group": "R32", "property": "band gap", "method": {"name": "HSE06, without phonons or spin–orbit coupling, but for the values that name the coupling", "program": "dft", "known_error": "In our tests on 44 magnetic insulators of 3d metals, HSE06 missed the measured gap, mostly an edge of absorption, by 0.7 eV on average, and was usually too wide."}, "notes": ["The least direct gap is taken within one spin.", "Excitations within a partly filled d shell can absorb light far below this gap.", "That is with the moments along c, and is only an estimate, since a magnet's band edges may be other states in the two methods.", "Coordinates of k are in the reciprocal axes of the conventional cell.", "The remaining notes are on the crystal's structure and ground state.", "r²SCAN+U can choose the wrong magnetic order, or give one to a crystal that really has none."], "structure": {"cell": {"a": 9.535, "c": 7.522}, "sites": [["Bi", "3a", 0, 0, 0], ["Cr", "9d", 0.5562, 0, 0], ["B", "3b", 0, 0, 0.5], ["B", "9e", 0.4431, 0, 0.5], ["O", "9e", 0.5879, 0, 0.5], ["O", "9e", 0.8552, 0, 0.5], ["O", "18f", 0.03, 0.218, 0.185]], "relaxed_in": "r²SCAN+U (U = 1 eV on Cr)", "starting_structure": "a calculated one from the Alexandria database"}, "values": {"band_gap_eV": 4.32, "gap_type": "indirect", "valence_top_at": "zone-boundary point k = (0, 1, 0.5)", "conduction_bottom_at": "zone-boundary point k = (0.5, 0, 0.5)", "least_direct_gap_eV": 4.48, "least_direct_gap_at": "zone-boundary point k = (0, 1, 0.5)", "band_gap_with_spin_orbit_eV": 3.95, "sizes_of_the_largest_moments_within_atomic_spheres_μB": {"Cr": 2.45}}, "ground_state": {"method": "r²SCAN+U", "program": "dft", "energy_above_hull_meV_per_atom": 7, "band_gap_eV": 2.99, "band_gap_with_spin_orbit_eV": 2.63, "magnetic_order": "ferromagnetic"}, "notes_on_the_results": {"notes": ["Both edges belong to the majority spin.", "The gap with spin–orbit coupling is HSE06's, less the 0.37 eV that the coupling takes from the gap in r²SCAN+U on this structure."]}, "run_times": {"this_property": ["HSE06 single point with band energies (20 atoms, 54 k-points, bands at 5 k-points, spin-polarised): 74 s on 16 vCPUs (AMD EPYC)."]}}